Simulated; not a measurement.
{"formula": "BiSiF7", "space_group": "P2_1", "property": "Seebeck coefficient against doping and temperature", "of": {"carriers": "holes"}, "method": {"name": "Boltzmann equation at a constant relaxation time, on r²SCAN's bands with spin–orbit coupling", "program": "The DFT code and BoltzTraP2 26.3.1", "known_error": "In our only tests with gaps over 1 eV in r²SCAN, on three oxides and TiCoSb, whose gaps reach 2.2 eV, it fell short of all 14 measured coefficients, typically by a third."}, "notes": ["BoltzTraP2 interpolated the bands from 187 k-points that symmetry leaves distinct, and misses further points near the edges by about 1 meV.", "Each mass is that of one parabolic band with as many holes and the same conductivity or Seebeck coefficient.", "The values without an axis are for grains of all orientations side by side. In so low a symmetry the axes are the conductivity's principal ones, which are found anew at each doping and temperature.", "While one sign of carrier conducts, the coefficient depends on how the relaxation time changes with energy, and not on its length. The second set of values has scattering in proportion to the density of states, which in doped crystals missed measurements by more, nearly always falling short, and sometimes had the wrong sign.", "The highest power factor is sought among the dopings of 10¹⁷ to 10²¹ per cm³ that give the coefficient the carriers' own sign, and leave the Fermi level within 0.5 eV of the gap.", "Doping only moves the Fermi level in the static crystal's bands, which is crude at 10²¹ per cm³. Phonon drag and polarons are left out, and whether the crystal can be so doped or so heated isn't calculated.", "The remaining notes are on the crystal's structure and ground state.", "Without spin–orbit coupling, the gap in r²SCAN of a compound of Pb, Bi or Po can be far wider than the real one, as it is in PbTe and Bi₂Te₃.", "With spin–orbit coupling a gap in r²SCAN is usually too narrow, so it needn't be nearer the real one than the gap without."], "structure": {"cell": {"a": 5.915, "b": 5.185, "c": 7.864, "beta": 100.4}, "sites": [["Bi", "2a", 0.1689, 0, 0.1841], ["Si", "2a", 0.2996, 0.0233, 0.7174], ["F", "2a", 0.0681, 0.8357, 0.7176], ["F", "2a", 0.1031, 0.6301, 0.0387], ["F", "2a", 0.127, 0.2921, 0.7105], ["F", "2a", 0.2535, 0.0156, 0.5013], ["F", "2a", 0.3488, 0.0452, 0.9386], ["F", "2a", 0.4739, 0.7227, 0.2852], ["F", "2a", 0.4752, 0.7674, 0.732]], "relaxed_in": "r²SCAN", "starting_structure": "a guess, made by putting other elements into another crystal's structure, and relaxing or resizing it with learned potentials"}, "values": {"net_doping_per_cm3": [1e+18, 1e+19, 1e+20, 1e+21], "seebeck_coefficient_microvolt_per_K": {"300 K": [651, 452, 256, 82], "600 K": [718, 520, 322, 129], "900 K": [752, 554, 355, 158]}, "seebeck_coefficient_with_scattering_by_density_of_states_microvolt_per_K": {"300 K": [610, 412, 218, 49], "600 K": [681, 483, 285, 96], "900 K": [720, 521, 323, 128]}, "seebeck_coefficient_by_axis_microvolt_per_K": {"best conducting": {"300 K": [646, 448, 252, 78], "600 K": [711, 513, 315, 120], "900 K": [741, 543, 344, 145]}, "second": {"300 K": [657, 458, 263, 93], "600 K": [734, 536, 338, 149], "900 K": [771, 573, 375, 179]}, "third": {"300 K": [661, 463, 266, 77], "600 K": [714, 516, 317, 117], "900 K": [747, 549, 350, 152]}}, "conductivity_over_relaxation_time_1e18_per_ohm_m_s": {"300 K": [0.011, 0.11, 1.1, 9.5], "600 K": [0.0092, 0.092, 0.91, 7.8], "900 K": [0.0072, 0.072, 0.71, 6.2]}, "conductivity_over_relaxation_time_by_axis_1e18_per_ohm_m_s": {"best conducting": {"300 K": [0.021, 0.21, 2.1, 17], "600 K": [0.017, 0.17, 1.6, 14], "900 K": [0.012, 0.12, 1.2, 10]}, "second": {"300 K": [0.0098, 0.098, 0.98, 8.9], "600 K": [0.0087, 0.087, 0.86, 7.9], "900 K": [0.0074, 0.074, 0.73, 6.8]}, "third": {"300 K": [0.0029, 0.029, 0.29, 2.6], "600 K": [0.0024, 0.024, 0.24, 2.0], "900 K": [0.0018, 0.018, 0.18, 1.5]}}, "fermi_level_below_the_valence_band_top_eV": {"300 K": [-0.14, -0.08, -0.01, 0.09], "600 K": [-0.32, -0.21, -0.08, 0.07], "900 K": [-0.54, -0.36, -0.18, 0.03]}, "conductivity_mass_in_electron_masses": {"300 K": [2.5, 2.5, 2.5, 3.0], "600 K": [3.1, 3.1, 3.1, 3.6], "900 K": [3.9, 3.9, 4.0, 4.5]}, "seebeck_mass_in_electron_masses": {"300 K": [3.4, 3.4, 3.3, 2.9], "600 K": [2.9, 2.9, 2.8, 2.5], "900 K": [2.5, 2.5, 2.4, 2.2]}, "highest_power_factor_over_relaxation_time_1e10_W_per_m_K2_s": {"300 K": 9.1, "600 K": 15, "900 K": 16}, "doping_at_that_power_factor_per_cm3": {"300 K": 3e+20, "600 K": 5e+20, "900 K": 7e+20}, "seebeck_coefficient_at_that_power_factor_microvolt_per_K": {"300 K": 163, "600 K": 183, "900 K": 190}, "gap_of_these_bands_eV": 5.03}, "ground_state": {"method": "r²SCAN", "program": "dft", "energy_above_hull_meV_per_atom": 0, "magnetic_order": "none"}, "notes_on_the_results": {"notes": ["The bands have a gap of 5.03 eV, against a gap of 6.17 eV without spin–orbit coupling.", "Within 0.3 eV of their top, the valence bands have maxima at Γ (one valley)."]}, "run_times": {"this_property": ["r²SCAN+SOC single point with band energies, 2 runs (18 atoms, 48 k-points): 33 s (bands at 53 k-points) and 42 s (bands at 170 k-points) on 16 vCPUs (AMD EPYC).", "BoltzTraP2, band interpolation and Boltzmann transport (18 atoms, 24 bands, 187 irreducible k-points): 7 s on 4 vCPUs (Intel Xeon).", "BoltzTraP2, band interpolation and search for valleys (18 atoms, 24 bands, 187 irreducible k-points): 2 s on 4 vCPUs (Intel Xeon).", "Together these used 21 vCPU-minutes."]}}